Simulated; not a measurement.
{"formula": "Ca2MgIr4Ge3", "space_group": "P-4m2", "property": "plasma frequency and Fermi velocity", "method": {"name": "r²SCAN", "program": "The DFT code and BoltzTraP2 26.3.1", "known_error": "In our tests on 28 metals, its plasma frequencies missed the measured ones by 13% in the median and were mostly too high, most of all in the magnets Fe and FeSn, at 1.7 and 2.6 times the measured."}, "notes": ["BoltzTraP2 interpolated the bands from 126 irreducible k-points. The sums over the Fermi surface are at 300 K, without spin–orbit coupling. The plasma frequency is Drude's, unscreened. All electrons are taken to have one mean free path λ, which isn't calculated. Correlations that make electrons heavier are left out."], "values": {"plasma_frequency_eV": 3.65, "rms_fermi_velocity_1e5_m_per_s": 5.26, "resistivity_times_mean_free_path_1e-16_ohm_m2": 19.8, "lowest_plasma_frequency_eV": 3.47, "highest_plasma_frequency_eV": 3.73, "resistivity_times_mean_free_path_along_best_axis_1e-16_ohm_m2": 18.6, "resistivity_times_mean_free_path_along_worst_axis_1e-16_ohm_m2": 22.8}, "structure": {"cell": {"a": 4.146, "c": 10.544}, "sites": [["Ca", "2g", 0, 0.5, 0.2555], ["Mg", "1a", 0, 0, 0], ["Ir", "1c", 0.5, 0.5, 0.5], ["Ir", "1d", 0, 0, 0.5], ["Ir", "2g", 0, 0.5, 0.8576], ["Ge", "1b", 0.5, 0.5, 0], ["Ge", "2g", 0, 0.5, 0.6261]], "relaxed_in": "r²SCAN", "starting_structure": "a calculated one from the Alexandria database"}, "ground_state": {"method": "r²SCAN", "program": "dft", "energy_above_hull_meV_per_atom": 0, "magnetic_order": "none"}, "notes_on_the_results": {"notes": ["The plasma frequency is 3.73 eV in the ab plane and 3.47 along c, with a root mean square of 3.65. On their own k-mesh, these sums have 0.33 states per eV and atom at the Fermi level.", "The resistivity times λ is 18.6 × 10⁻¹⁶ Ω m² in the ab plane and 22.8 along c, with a harmonic mean of 19.8."]}, "run_times": {"this_property": ["r²SCAN single point with band energies (10 atoms, 256 k-points, bands at 50 k-points): 30 s on 4 vCPUs (AMD EPYC).", "r²SCAN single point with band energies, 2 runs (10 atoms, 256 k-points): 15 s (bands at 126 k-points) and 30 s (bands at 320 k-points) on 16 vCPUs (AMD EPYC).", "BoltzTraP2, band interpolation and Boltzmann transport, 2 runs (10 atoms): 3 s (8 bands, 50 irreducible k-points) and 3 s (9 bands, 126 irreducible k-points) on 4 vCPUs (AMD EPYC).", "Together these used 14 vCPU-minutes."]}}